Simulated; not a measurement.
{"formula": "NaSnBrCl2", "space_group": "P2_1/m", "property": "band gap", "method": {"name": "HSE06, without phonons or spin–orbit coupling, but for the values that name the coupling", "program": "dft", "known_error": "In our tests on 31 oxides and halides of Zn, Cd, Ga, In, Ge, Sn or Sb, HSE06's gap was nearly always narrower than the measured one, by 0.55 eV on average."}, "notes": ["HSE06's band edges were sought on its k-mesh, at points where the ground state's bands lie at or near their edges, and where its own levels pointed to a narrower gap. So a place that symmetry doesn't fix is usually taken from those bands, and is only rough.", "The change that spin–orbit coupling makes to the gap is from HSE06 made self-consistent with it.", "If this is a halide perovskite, its gap with the coupling is far too narrow: in our tests by 0.5 eV with germanium, and in static cubic cells by 1.1 to 2.1 with tin and 1.5 with lead.", "Coordinates of k are in the reciprocal axes of the conventional cell."], "caution": "The crystal's structure or ground state is in some doubt; see the notes after the results.", "structure": {"cell": {"a": 6.274, "b": 5.249, "c": 8.734, "beta": 74.94}, "sites": [["Na", "2e", 0.1703, 0.25, 0.0915], ["Sn", "2e", 0.2521, 0.25, 0.5832], ["Br", "2e", 0.5268, 0.25, 0.2303], ["Cl", "2e", -0.0483, 0.25, 0.8552], ["Cl", "2e", 0.9063, 0.25, 0.4452]], "relaxed_in": "r²SCAN+rVV10", "starting_structure": "a calculated one from the Alexandria database"}, "values": {"band_gap_eV": 3.32, "gap_type": "indirect", "valence_top_at": "near k = (0.17, 0.37, −0.29)", "conduction_bottom_at": "near k = (0.5, 0.33, 0.5)", "least_direct_gap_eV": 3.48, "least_direct_gap_at": "near k = (0.47, 0.33, −0.04)", "band_gap_with_spin_orbit_eV": 3.27, "least_direct_gap_with_spin_orbit_eV": 3.41}, "ground_state": {"method": "r²SCAN+rVV10", "program": "dft", "energy_above_hull_meV_per_atom": 91, "band_gap_eV": 2.84, "band_gap_with_spin_orbit_eV": 2.78, "magnetic_order": "none"}, "notes_on_the_results": {"notes": ["The remaining notes are on the crystal's structure and ground state.", "The crystal's relaxation moved far from the starting structure."]}, "run_times": {"this_property": ["HSE06 single point with band energies, 2 runs (10 atoms): 17 s (18 k-points, bands at 3 k-points) and 21 s (36 k-points, bands at 7 k-points) on 16 vCPUs (Intel Xeon).", "HSE06+SOC single point with band energies (10 atoms, 18 k-points, bands at 3 k-points): 97 s on 16 vCPUs (Intel Xeon).", "Together these used 36 vCPU-minutes."]}}